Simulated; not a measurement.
{"title": "H• breaking the Si–C back bond of (*CH₂)₂(*O)SiF, from the Si side, on α-cristobalite SiO₂(101) with 4.9 single silanols per nm²", "sort": "a radical's attack on a back bond", "process": "chemical etching, by neutral molecules or atoms in a vacuum, with no ions, light or solvent", "equation": "(*CH₂)₂(*O)SiF + H(g) → (*CH₂)(*O)SiHF + *CH₂•", "notation": "A star marks an atom that is bound to the rest of the solid, a dot a dangling bond, and (g) one molecule or atom in the gas.", "surface": "α-cristobalite SiO₂(101) with 4.9 single silanols per nm². CH₂ took the place of two of the O atoms that bind the reacting atom to the solid. On the reacting Si atom, F took the place of OH.", "molecules": ["H, hydrogen atom"], "series": [{"series": "A radical breaks one of a surface atom's bonds (the etchant: H; the surface: α-cristobalite SiO₂(101) with 4.9 single silanols per nm²; the site: 1; the atom's end groups: F; the atom's bonds to the solid: 3; the atom that the radical attacks: the reacting one; the atom's replaced neighbours: 2 CH₂; the kind of bond: one to the solid)", "what_changes": "the bond", "here": "to *CH₂ (a back bond)"}, {"series": "A radical breaks one of a surface atom's bonds (the etchant: H; the surface: α-cristobalite SiO₂(101) with 4.9 single silanols per nm²; the site: 1; the bond: to *CH₂ (a back bond); the atom's end groups: F; the atom's bonds to the solid: 3; the atom's replaced neighbours: 2 CH₂)", "what_changes": "the atom that the radical attacks", "here": "the reacting one"}, {"series": "A radical breaks one of a surface atom's bonds (the etchant: H; the surface: α-cristobalite SiO₂(101) with 4.9 single silanols per nm²; the site: 1; the atom's end groups: F; the atom's bonds to the solid: 3; the atom that the radical attacks: the reacting one; the kind of bond: one to the solid)", "what_changes": "the atom's replaced neighbours, and where an atom has unlike bonds the one that breaks", "here": "2 CH₂, bond to *CH₂ (a back bond)"}], "method": {"slab": "The slab was cut from the bulk crystal, with two sheets of tetrahedra. Its lowest layers are held at the bulk's places, and their cut bonds are capped with H. Its top was annealed with the learned potential PET-MAD-S 1.6, and r²SCAN+rVV10 then chose among several forms. For this record DFT relaxed all but the 40 held atoms of the slab's 115 (Si₃₂C₂H₁₉O₆₁F), in a periodic cell of 12.86 by 12.86 Å at 99° (1.63 nm²) that is 22.5 Å high.", "dft": "Plane-wave PAW DFT, with a cutoff of 570 eV (around which the plane waves fade out), the Γ point alone, Gaussian smearing of 0.01 eV and a dipole correction. Each gas is one molecule in a box, at the same cutoff. Structures were converged on r²SCAN+rVV10's own forces, to 0.03 eV/Å unless a doubt says otherwise, by our optimiser, in which a learned potential only chooses the next point. Each energy is then a single point with a search for lower electronic states, magnetic ones included. The values in HSE06-D3(BJ), rev-vdW-DF2, RPBE and ωB97M-V are such single points on r²SCAN+rVV10's structures, and not those methods' own minima or saddles. RPBE has no dispersion term, so can put a state that dispersion binds, as it does a large adsorbed molecule, far too high.", "search": "Paths were searched with the potential PET-MAD (PET-MAD-S 1.6, learned from r²SCAN without spin), with D3(BJ) added. From 2 choices of reacting atoms it relaxed 128 poses with the bonds half made, tried to climb from 10 of them to saddles, and drove the bonds from 42 other starts, and found 0 paths. One of the lowest paths was then tried in DFT. Each saddle has a negative curvature in DFT, and was followed down on both sides. A lower path, or another reaction altogether, may exist. Any barrier between the gas and the path's start wasn't searched for in DFT. Beside those counts, a second search from 28 new starts, with another learned potential, offered DFT one further path. The path that is given came from it. Paths that begin after some other reaction were refused. The lowest product was also sought by a second search, from new starts. Products with no other broken bond were also sought from every side of the bond. In a further try DFT led the etchant to the bond along 4 open lines, which PET-MAD had helped to choose. On a line, one of the etchant's atoms was held near points 0.2 Å apart while the rest relaxed roughly, and was then let go. Saddles were sought freely from the humps of any line that ended as asked. Of 4 starts, none gave the step's new bonds with no other change, and none took the etchant to another atom or bond. The adsorbed complex was relaxed from a minimum that this try or an earlier search had met.", "clusters": "A value “on a cluster” is the slab's in ωB97M-V, plus the named method's less ωB97M-V's on C2H10FOSi2, which is cut from each structure around the reacting atoms, with H on its 5 cut bonds. A gas is its own cluster. Those runs are the DFT code's, all-electron and scalar-relativistic, with the functionals in x2c-TZVPPall with added diffuse functions, and with no counterpoise correction. CCSD(T) is on restricted Hartree–Fock orbitals, with a frozen core and frozen natural orbitals, in x2c-TZVPPall, and MP2 adds the step to x2c-QZVPPall with diffuse functions, without extrapolating. Whatever the cluster leaves out, such as most of a molecule's binding by dispersion, stays the hybrid's. As a test of the cut, the change from r²SCAN+rVV10 to ωB97M-V in the barrier differs by 0.10 eV between cluster and slab, or 15% of that value.", "zero_point_terms": "They are harmonic, from the vibrations of 11 atoms at and around the reacting bonds, with all the others held.", "warnings": "The optimiser's points go through the program's interface for dynamics, which can warn of a trajectory's energy whenever the search jumps to an unrelated structure. A real change of electronic state at a given structure shows against its single point, and is then listed as a doubt."}, "known_errors": ["For five abstractions of H from silanes and germane by H or Br atoms in the gas, whose measured activation energies are 0.03 to 0.22 eV, r²SCAN+rVV10 and HSE06-D3(BJ) gave no barrier, and CCSD(T) on r²SCAN+rVV10's paths was 67% too low, so all missed our mark. The highest step of one atom's removal didn't predict the measured activation energies of eight whole etches of Si and SiO₂, and missed our mark. Three of those, all by halogens or their atoms, had a stage for which no path to a stable product was found, and the other five were off by 0.8 eV on average (about 80%).", "In a random 44 steps with a whole barrier, a harder search from another seed moved that by a mean 0.04 eV (3%), and lowered no highest saddle by over 0.05 eV, but in two it found only a barrier 0.3 or 0.5 eV (5 or 48%) higher. Of eight with a partial or stray path, it lowered one by 1.05 eV (75% of those barriers' mean). Of 11 with no barrier, it gave a saddle in one. ", "Energies are electronic ones, extrapolated to no smearing, with no zero-point, thermal or entropy terms and no spin–orbit coupling. They hold for this slab and coverage, and the slab's size wasn't varied for this case.", "A radical's barrier depends on the side from which it comes, and even a harder search can miss the best side. "], "doubts": ["Semilocal DFT spreads an unpaired electron too widely, which usually lowers a radical's barriers, and can remove them."], "reacting_bonds": {"mechanism_searched": "The radical binds to the reacting Si atom, and the bond parts. An attack on the bond's other atom is another step.", "site_and_mechanism": "directly", "bonds_to_form": ["Si81–H116"], "bonds_to_break": ["Si81–C85"]}, "outcome": "One saddle was found on the path.", "values": [{"quantity": "barrier", "definition": "The energy of the saddle less that of the adsorbed complex. The path itself starts 0.03 eV above the latter, and no barrier between those two was calculated. That minimum lies above the reactants apart in ωB97M-V, so there the rise from the gas is larger.", "eV": {"r²SCAN+rVV10": 0.65, "CCSD(T) on a cluster": 0.86, "HSE06-D3(BJ)": 0.79, "rev-vdW-DF2": 0.56, "RPBE": 0.66, "ωB97M-V": 0.82}, "agreement": "The slab's 4 methods with dispersion span 0.26 eV, or 40% of r²SCAN+rVV10's value.", "zero_point_term_to_add_eV": {"r²SCAN+rVV10": 0.1}}, {"quantity": "saddle's energy from the gas", "definition": "The energy of the saddle less that of the reactants apart. It's negative where the saddle lies below the gas's level.", "eV": {"r²SCAN+rVV10": 0.55, "CCSD(T) on a cluster": 0.89, "HSE06-D3(BJ)": 0.74, "rev-vdW-DF2": 0.46, "RPBE": 0.71, "ωB97M-V": 0.86}, "agreement": "The slab's 4 methods with dispersion agree on the sign, and span 0.40 eV, or 73% of r²SCAN+rVV10's value. RPBE, without dispersion, has the same sign as r²SCAN+rVV10.", "zero_point_term_to_add_eV": {"r²SCAN+rVV10": 0.14}}, {"quantity": "reverse barrier", "definition": "The energy of the saddle less that of the path's end.", "eV": {"r²SCAN+rVV10": 0.5, "CCSD(T) on a cluster": 0.71, "HSE06-D3(BJ)": 0.48, "rev-vdW-DF2": 0.33, "RPBE": 0.25, "ωB97M-V": 0.64}, "agreement": "The slab's 4 methods with dispersion span 0.31 eV, or 62% of r²SCAN+rVV10's value.", "zero_point_term_to_add_eV": {"r²SCAN+rVV10": -0.02}}, {"quantity": "largest rise", "definition": "Each method's own largest rise from one state to a later one, between the reactants and the products, among the states that it calculated. In r²SCAN+rVV10 it's from the adsorbed complex to the saddle.", "eV": {"r²SCAN+rVV10": 0.65, "CCSD(T) on a cluster": 0.89, "HSE06-D3(BJ)": 0.79, "rev-vdW-DF2": 0.56, "RPBE": 0.71, "ωB97M-V": 0.86}, "agreement": "The slab's 4 methods with dispersion span 0.30 eV, or 46% of r²SCAN+rVV10's value.", "zero_point_term_to_add_eV": {"r²SCAN+rVV10": 0.1}}, {"quantity": "adsorption energy", "definition": "The energy of the adsorbed complex less that of the reactants apart. It's negative where the gas binds, before it reacts. Only places near the reacting sites were searched.", "eV": {"r²SCAN+rVV10": -0.1, "CCSD(T) on a cluster": 0.02, "HSE06-D3(BJ)": -0.05, "rev-vdW-DF2": -0.1, "RPBE": 0.05, "ωB97M-V": 0.04}, "agreement": "The slab's 4 methods with dispersion disagree on the sign, and span 0.14 eV. RPBE, without dispersion, has the opposite sign to r²SCAN+rVV10.", "zero_point_term_to_add_eV": {"r²SCAN+rVV10": 0.04}}, {"quantity": "reaction energy", "definition": "The energy of the path's end less that of the reactants apart. It's negative where the step releases energy. The product is the minimum in which this path ends, and may not be the lowest.", "eV": {"r²SCAN+rVV10": 0.06, "CCSD(T) on a cluster": 0.17, "HSE06-D3(BJ)": 0.27, "rev-vdW-DF2": 0.13, "RPBE": 0.46, "ωB97M-V": 0.22}, "agreement": "The slab's 4 methods with dispersion agree on the sign, and span 0.21 eV. RPBE, without dispersion, has the same sign as r²SCAN+rVV10.", "zero_point_term_to_add_eV": {"r²SCAN+rVV10": 0.16}}], "rate_constants": {"about": "log₁₀ of rates in s⁻¹ over one saddle at one site, by harmonic transition-state theory. Each takes its method's energies, and r²SCAN+rVV10's quantum vibrations of the atoms that the zero-point terms cover, with those under 50 cm⁻¹ raised to that. The spread is that of the methods with dispersion. It isn't the whole error, since tunnelling, other paths, anharmonic motion and the other atoms' entropy are left out. None is given where a barrier is too low for the theory, or from a molecule that the method binds by under 3kT. They haven't been checked against measurements, and aren't rates of growth or etching.", "tables": [{"of": "From the gas over the saddle. It's for a free site and an ideal gas at 1 Torr, and holds while adsorbed molecules mostly desorb again. None is given where they would mostly fill the site.", "rates": [{"celsius": 25, "log10_per_second": {"r²SCAN+rVV10": -6.4, "CCSD(T) on a cluster": -12.1, "HSE06-D3(BJ)": -9.7, "rev-vdW-DF2": -4.9, "RPBE": -9.2, "ωB97M-V": -11.6}, "spread_in_decades": 7.2}, {"celsius": 250, "log10_per_second": {"r²SCAN+rVV10": -1.7, "CCSD(T) on a cluster": -4.9, "HSE06-D3(BJ)": -3.6, "rev-vdW-DF2": -0.8, "RPBE": -3.3, "ωB97M-V": -4.7}, "spread_in_decades": 4.1}, {"celsius": 600, "log10_per_second": {"r²SCAN+rVV10": 0.7, "CCSD(T) on a cluster": -1.2, "HSE06-D3(BJ)": -0.4, "rev-vdW-DF2": 1.3, "RPBE": -0.2, "ωB97M-V": -1.0}, "spread_in_decades": 2.5}]}, {"of": "Backwards from the path's end over the saddle.", "rates": [{"celsius": 25, "log10_per_second": {"r²SCAN+rVV10": 4.4, "CCSD(T) on a cluster": 0.7, "HSE06-D3(BJ)": 4.7, "rev-vdW-DF2": 7.1, "RPBE": 8.5, "ωB97M-V": 1.9}, "spread_in_decades": 6.4}, {"celsius": 250, "log10_per_second": {"r²SCAN+rVV10": 7.8, "CCSD(T) on a cluster": 5.7, "HSE06-D3(BJ)": 8.0, "rev-vdW-DF2": 9.3, "RPBE": 10.1, "ωB97M-V": 6.4}, "spread_in_decades": 3.6}, {"celsius": 600, "log10_per_second": {"r²SCAN+rVV10": 9.5, "CCSD(T) on a cluster": 8.3, "HSE06-D3(BJ)": 9.7, "rev-vdW-DF2": 10.5, "RPBE": 11.0, "ωB97M-V": 8.7}, "spread_in_decades": 2.2}]}]}, "notes": ["A separate search over sites and conformers found no product of this equation alone that lies more than 0.05 eV below this path's."], "states": {"about": "All of these are r²SCAN+rVV10's, unless a key names another method. An atom's number is its place in the cell, and a bonded neighbour is any atom within about 1.3 times the sum of the covalent radii, which at a saddle can be a mere contact. Energies count from the surface before the step, with any arriving gas far away. An imaginary wavenumber is from DFT's curvature along a direction that the optimiser's model gave, so its size is a lower limit. Stiff vibrations are the harmonic ones above 1300 cm⁻¹, of the atoms around the reacting bonds alone. Atoms' moments are Hirshfeld's. A slab's gap and edges are those of the whole thin slab at its k-points, surface states and underside included, so they aren't the material's own. The dipole is the whole cell's, and is positive where its positive end is on top.", "in_order": [{"state": "the surface before the step", "is": "a minimum", "lengths_Å": {"Si81–C85": 1.84}, "stiff_vibrations_per_cm": [1378, 1391, 3026, 3029, 3079, 3083], "bonded_neighbours_Å": {"Si81": "F115 1.60, O57 1.63, C78 1.83, C85 1.84", "C85": "H112 1.09, H111 1.10, Si81 1.84, Si61 1.85"}, "bader_charges_e": {"Si81": 3.18, "C85": -1.54}, "gap_eV": {"r²SCAN+rVV10": 6.31, "HSE06-D3(BJ)": 7.14}, "band_edges_from_the_vacuum_eV": {"r²SCAN+rVV10": {"highest_filled": -7.69, "lowest_empty": -1.39}, "HSE06-D3(BJ)": {"highest_filled": -8.39, "lowest_empty": -1.24}}, "dipole_e_Å": 0.1, "angles_deg": {"Si81–C85–Si61": 121}}, {"state": "the arriving gas", "is": "an atom of H", "bonded_neighbours_Å": {"H116": "none"}, "bader_charges_e": {"H116": 0.0}, "moments_muB": {"molecule": 1.0, "H116": 1.0}}, {"state": "the adsorbed complex", "is": "a minimum off the path, the lowest that was found with the gas whole, which may lie at another site", "energy_eV": -0.1, "lengths_Å": {"H116–H102": 1.96, "H116–O97": 2.72}, "stiff_vibrations_per_cm": [1375, 1390, 3025, 3029, 3080, 3082], "bonded_neighbours_Å": {"O97": "H101 0.96, Si73 1.62", "H102": "O98 0.97", "H116": "none"}, "bader_charges_e": {"O97": -1.45, "H102": 0.6, "H116": 0.02}, "moments_muB": {"cell": 1.0, "H116": 0.85}, "gap_eV": {"r²SCAN+rVV10": 4.68, "HSE06-D3(BJ)": 6.4}, "dipole_e_Å": 0.09}, {"state": "the path's start", "is": "a minimum", "energy_eV": -0.07, "lengths_Å": {"Si81–H116": 3.97, "Si81–C85": 1.84}}, {"state": "the saddle", "is": "a saddle", "energy_eV": 0.55, "lengths_Å": {"Si81–H116": 1.6, "Si81–C85": 2.08}, "angles_deg": {"C85–Si81–H116": 65}, "imaginary_wavenumber_per_cm": 151, "stiff_vibrations_per_cm": [1381, 1398, 1530, 3029, 3054, 3088, 3113], "bonded_neighbours_Å": {"Si81": "H116 1.60, O57 1.63, F115 1.64, C78 1.85, C85 2.08", "C85": "H112 1.09, H111 1.09, Si61 1.87, Si81 2.08", "H116": "Si81 1.60"}, "bader_charges_e": {"Si81": 3.08, "C85": -1.14, "H116": -0.36}, "moments_muB": {"cell": 1.0, "C85": 0.33, "H116": 0.3, "Si81": 0.14}, "gap_eV": {"r²SCAN+rVV10": 1.96, "HSE06-D3(BJ)": 2.77}, "dipole_e_Å": 0.1}, {"state": "the path's end", "is": "a minimum", "energy_eV": 0.06, "lengths_Å": {"Si81–H116": 1.47, "Si81–C85": 3.13}, "stiff_vibrations_per_cm": [1373, 1399, 2312, 3034, 3087, 3134, 3228], "bonded_neighbours_Å": {"Si81": "H116 1.47, F115 1.61, O57 1.62, C78 1.84", "C85": "H111 1.08, H112 1.08, Si61 1.82", "H116": "Si81 1.47"}, "bader_charges_e": {"Si81": 3.13, "C85": -0.84, "H116": -0.69}, "moments_muB": {"cell": 1.0, "C85": 0.69}, "gap_eV": {"r²SCAN+rVV10": 3.0, "HSE06-D3(BJ)": 3.83}, "dipole_e_Å": 0.15}]}, "structures": {"about": "Positions in Å of the reacting groups and the atoms that hold them, with the vacuum along +z. The minima and saddles are r²SCAN+rVV10's. The slab is periodic in its plane, so two bonded atoms may be printed a cell apart.", "the path's start": "O57 5.24 11.08 11.64; Si61 7.48 14.04 11.85; C78 3.73 13.32 12.61; Si81 5.11 12.14 12.87; C85 6.64 13.09 13.20; H111 6.40 13.80 14.00; H112 7.40 12.42 13.60; F115 4.76 11.28 14.18; H116 8.15 11.02 15.16", "the saddle": "O57 5.28 11.11 11.66; Si61 7.46 14.08 11.84; C78 3.89 13.43 12.52; Si81 5.03 12.04 12.97; C85 6.61 13.34 13.33; H111 6.06 14.06 13.93; H112 7.43 12.96 13.94; F115 3.98 11.25 13.96; H116 6.14 11.49 13.98", "the path's end": "O57 5.08 10.82 11.69; Si61 7.57 14.28 11.79; C78 3.78 13.12 12.62; Si81 4.68 11.58 13.07; C85 6.79 13.88 13.39; H111 5.95 14.40 13.81; H112 7.37 13.30 14.10; F115 3.68 10.68 13.94; H116 5.84 11.71 13.96"}, "run_times": ["relaxations with the learned potential PET-MAD and D3(BJ) (115 atoms): 60 s on 8 vCPUs (AMD EPYC).", "r²SCAN+rVV10 relaxation, with the learned potential PET-MAD choosing the steps, 7 runs (115 to 116 atoms): 34 to 459 s each on 16 vCPUs (AMD EPYC, Intel Xeon).", "r²SCAN+rVV10 single point, with a search for lower electronic states, 10 runs (115 to 116 atoms): 46 to 735 s each on 16 vCPUs (AMD EPYC, AMD EPYC 9755, Intel Xeon, Intel Xeon 6975P-C).", "search for the step's paths with the learned potential PET-MAD and D3(BJ) (116 atoms): 8,657 s on 16 vCPUs (Intel Xeon).", "starts for a second search with the learned potential PET-MAD and D3(BJ) (116 atoms): 212 s on 8 vCPUs (Intel Xeon).", "searches for saddles and their ends with a learned potential, and not DFT (116 atoms): 19 s on one shared H100.", "single points on a second search's paths with the learned potential PET-MAD and D3(BJ) (116 atoms): 54 s on 4 vCPUs (Intel Xeon).", "r²SCAN+rVV10 relaxation of a molecule in the DFT code, with the learned potential PET-MAD choosing the steps (1 atoms): 28 s on 8 vCPUs (AMD EPYC).", "r²SCAN+rVV10 single point of a molecule in the DFT code, with a search for lower electronic states (1 atoms): 33 s on 8 vCPUs (AMD EPYC).", "r²SCAN+rVV10 search for saddles and their ends in the DFT code, with the learned potential PET-MAD choosing the steps (116 atoms): 2,094 s on 16 vCPUs (AMD EPYC).", "search for the lowest product with the learned potential PET-MAD and D3(BJ) (116 atoms): 469 s on 16 vCPUs (AMD EPYC).", "first guesses at the step's saddles with the learned potential PET-MAD and D3(BJ) (116 atoms): 440 s on 16 vCPUs (AMD EPYC).", "relaxations with a learned potential, and not DFT (116 atoms): 66 s on one shared H100.", "checks of the proposed structures with the learned potential PET-MAD and D3(BJ) (116 atoms): 36 s on 8 vCPUs (AMD EPYC).", "rev-vdW-DF2 single point of a molecule in the DFT code, with a search for lower electronic states (1 atoms): 14 s on 8 vCPUs (AMD EPYC).", "RPBE single point of a molecule in the DFT code, with a search for lower electronic states (1 atoms): 9 s on 8 vCPUs (AMD EPYC).", "HSE06-D3(BJ) single point of a molecule in the DFT code, with a search for lower electronic states (1 atoms): 10 s on 8 vCPUs (AMD EPYC).", "ωB97M-V single point of a molecule in the DFT code, with a search for lower electronic states (1 atoms): 30 s on 8 vCPUs (AMD EPYC).", "rev-vdW-DF2 single point, with a search for lower electronic states (115 atoms): 42 s on 16 vCPUs (AMD EPYC).", "RPBE single point, with a search for lower electronic states (115 atoms): 24 s on 16 vCPUs (AMD EPYC).", "HSE06-D3(BJ) single point, with a search for lower electronic states (115 atoms): 193 s on 16 vCPUs (AMD EPYC).", "ωB97M-V single point, with a search for lower electronic states (115 atoms): 487 s on 16 vCPUs (AMD EPYC).", "rev-vdW-DF2 single points on 3 structures in the DFT code, with a search for lower electronic states, 2 runs (116 atoms): 171 to 221 s each on 16 vCPUs (AMD EPYC, Intel Xeon).", "RPBE single points on 3 structures in the DFT code, with a search for lower electronic states, 2 runs (116 atoms): 104 to 134 s each on 16 vCPUs (AMD EPYC).", "HSE06-D3(BJ) single points on 3 structures in the DFT code, with a search for lower electronic states (116 atoms): 532 s on 16 vCPUs (AMD EPYC).", "ωB97M-V single points on 3 structures in the DFT code, with a search for lower electronic states (116 atoms): 1,940 s on 16 vCPUs (Intel Xeon).", "r²SCAN+rVV10 force constants by finite differences in the DFT code, 5 runs (115 to 116 atoms): 446 to 2,286 s each on 16 vCPUs (AMD EPYC, Intel Xeon, Intel Xeon Platinum 8488C).", "r²SCAN+rVV10 force constants by finite differences in the DFT code (1 atoms): 32 s on 8 vCPUs (AMD EPYC).", "search for open lines to the bond with the learned potential PET-MAD and D3(BJ) (116 atoms): 439 s on 16 vCPUs (Intel Xeon).", "r²SCAN+rVV10 search for a direct attack in the DFT code, with the learned potential PET-MAD choosing the steps, 4 runs (116 atoms): 474 to 2,413 s each on 16 vCPUs (AMD EPYC, Intel Xeon).", "search for an intact product with the learned potential PET-MAD and D3(BJ) (116 atoms): 775 s on 16 vCPUs (AMD EPYC).", "HSE06-D3(BJ) single points on 3 structures in the DFT code, with a search for lower electronic states (116 atoms): 42 s on one H100.", "ωB97M-V single points on 3 structures in the DFT code, with a search for lower electronic states (116 atoms): 87 s on one H100.", "single points of a molecule or a capped cluster in HSE06-D3(BJ), ωB97M-V, r²SCAN+rVV10, in a triple-zeta basis, in the DFT code, 5 runs (1 to 16 atoms): 4 to 42 s each on 8 vCPUs (AMD EPYC, Intel Xeon).", "CCSD(T) of a molecule or a capped cluster in a triple-zeta basis, with MP2 in a quadruple-zeta one, in the DFT code, 4 runs (15 to 16 atoms): 66 to 283 s each on 16 vCPUs (AMD EPYC, Intel Xeon).", "CCSD(T) of a molecule or a capped cluster in a triple-zeta basis, with MP2 in a quadruple-zeta one, in the DFT code (1 atoms): 3 s on 8 vCPUs (AMD EPYC)."]}